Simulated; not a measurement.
{"property": "adsorption energy", "adsorbate": "acetone", "adsorbate_name": "acetone", "adsorbate_formula": "C3H6O", "surface": "bare monoclinic HfO₂(-111)", "series": ["Adsorption of acetone on bare oxides, changing the oxide", "Adsorption of acetone on monoclinic HfO₂(-111), changing how the surface is ended"], "definition": "The energy of the slab with one adsorbate, less those of the relaxed clean slab and the free adsorbate, so that a negative one means binding. It has no zero-point, thermal or spin–orbit term.", "method": "Plane-wave PAW DFT, with a dipole correction and Gaussian smearing of 0.01 eV, extrapolated to none. r²SCAN+rVV10 relaxed the slabs at a cutoff of 570 eV with the Γ point. rev-vdW-DF2, RPBE-D3, HSE06-D3 and ωB97M-V are self-consistent single points on those structures, at 510 eV (570 for ωB97M-V). D3 is the dftd3 library's, with zero damping for RPBE and Becke–Johnson damping for HSE06. The free adsorbate is in a box, at Γ, relaxed from a conformer that the learned potential OrbMol chose. The DFT code's cutoffs are the middle of a smooth edge, and its single points have its search for lower electronic states. The slab's runs have no spin, and that with the adsorbate was tested for a magnetic state.", "slab": "The slab was cut from the bulk crystal, with 3 trilayers, of which the lowest is held. Its back is bare and relaxed. Its cell has 72 O and 36 Hf, and one adsorbate on one side, which is 0.76 per nm².", "search": "The learned potential PET-MAD with D3 and another learned potential proposed poses from 240 starts and 48 further moves. DFT took a few steps in 10 trials, and went on to relax 3. The search was for the whole molecule, and didn't look for its reactions, whose products may lie much lower. Starts were put in contact, so a barrier may lie between the gas and a structure here.", "known_errors": "Against 25 measured energies of small molecules on bare MgO, TiO₂ and ZnO, r²SCAN+rVV10 passed our check. It missed them by 0.12 eV on average (20% of their mean), always binding too strongly, and changes between like cases by 0.08 eV (23%). The other methods' errors in the energies were 9% in rev-vdW-DF2, 17% in RPBE-D3, 24% in HSE06-D3 and 19% in ωB97M-V. In 76 adsorptions of molecules on silicon and, less often, its oxide and nitride, mostly weak ones, the mean differences from our values corrected to CCSD(T) were 8% (0.05 eV) for r²SCAN+rVV10, 10% for rev-vdW-DF2, 12% for ωB97M-V, 15% for RPBE-D3 and 17% for HSE06-D3. In 70 random cases, two searches that were at least as thorough as this one differed by over 0.05 eV in five (by up to 1.2 eV, or about 50%), and in a sixth only one of them found a minimum with the molecule whole. So a lower structure is missed in a few per cent or more. In 25 cases, 1.3 to 2 times the area moved the energy by 0.02 eV on average (1%), and 0.19 at most. In 27 cases on nine crystalline faces, a slab half as thick again moved it by 0.01 eV on average (1%) and 0.08 at most, but on rutile TiO₂(110) the thickness moved it by up to 0.3 eV (12%).", "adsorption_energy_eV": {"r²SCAN+rVV10": -1.75, "rev-vdW-DF2": -1.43, "RPBE-D3": -1.15, "HSE06-D3": -1.79, "ωB97M-V": -1.71}, "agreement": "The 5 functionals agree on the sign. They span 0.64 eV, or 37% of r²SCAN+rVV10's value.", "in_r²SCAN+rVV10": {"geometry": {"about": "A bond here is a distance within 0.4 Å of the sum of two covalent radii, or 0.3 Å with H.", "binding": "Its O is bonded to 1 Hf of the surface; 1 of its C is bonded to 1 O of the surface. Within the slab 1 Hf–O bond opened.", "bonds_to_the_surface": {"adsorbate O (which had bonds to 1 C) to surface Hf (which had bonds to 6 O)": {"ang": [1.97], "bond_index_ICOBI": [0.87]}, "adsorbate C (which had bonds to 2 C and 1 O) to surface O (which had bonds to 3 Hf)": {"ang": [1.47], "bond_index_ICOBI": [0.84]}}, "height_of_its_lowest_O_over_the_outermost_O_ang": 0.66, "its_most_changed_bonds_free_and_adsorbed_ang": {"C–O": [[1.21, 1.373]], "C–C": [[1.509, 1.523], [1.509, 1.518]]}, "angles_free_and_adsorbed_deg": {"at its bonded C": [[116.2, 121.9, 121.9], [110.7, 111.3, 111.7]]}, "largest_move_in_the_slab_but_for_H_ang": {"O": 1.05}, "shortest_distance_to_its_periodic_images_ang": 8.13}, "parts_of_the_energy_eV": {"straining_the_slab": 1.62, "straining_the_adsorbate": 1.88, "joining_the_two_in_those_shapes": -5.25}, "rVV10's_term_within_the_whole_eV": -0.36, "bader_charges_e": {"net_on_the_adsorbate's_atoms": -0.11, "at_its_closest_bonds_before_and_after": {"adsorbate O (which had bonds to 1 C)": [-1.19, -1.26], "surface Hf (which had bonds to 6 O)": [2.69, 2.69], "adsorbate C (which had bonds to 2 C and 1 O)": [1.08, 1.05], "surface O (which had bonds to 3 Hf)": [-1.38, -1.25]}}, "dipole_of_the_free_adsorbate_debye": 3.07, "shift_of_the_vacuum_level_on_adsorption_eV": -0.22, "other_relaxed_structures": [{"binding": "Its O is bonded to 1 Hf of the surface; 1 of its C is bonded to 1 O of the surface.", "closest_bonds": ["adsorbate O (which had bonds to 1 C) to surface Hf (which had bonds to 6 O), 2.01 Å", "adsorbate C (which had bonds to 2 C and 1 O) to surface O (which had bonds to 2 Hf), 1.45 Å"], "energy_from_the_same_zero_eV": -1.58}, {"binding": "Its O is bonded to 1 Hf of the surface.", "closest_bonds": ["adsorbate O (which had bonds to 1 C) to surface Hf (which had bonds to 6 O), 2.31 Å"], "energy_from_the_same_zero_eV": -1.42}], "structure": {"about": "In Å, from the slab's nearest atom, with z along the outward normal.", "cell_ang": [[11.87, 0.0, 0.0], [-4.945, 11.033, 0.0], [0.0, 0.0, 30.0]], "adsorbate": ["C -1.25 -1.30 1.59", "C 0.15 -0.94 1.12", "C 0.94 -0.27 2.23", "O 0.80 -2.04 0.63", "H -1.19 -2.00 2.43", "H -1.79 -0.41 1.92", "H -1.83 -1.83 0.82", "H 1.00 -0.94 3.08", "H 0.45 0.65 2.54", "H 1.96 -0.06 1.88"], "nearest_atoms_of_the_slab": ["O 0.00 0.00 0.00", "Hf 1.05 -3.06 -1.04", "O 3.05 0.23 -0.05", "O -3.17 -3.45 -0.03", "O -3.45 -0.87 -0.93", "Hf -1.58 -0.30 -1.41", "O -0.91 -2.27 -1.79", "O 3.02 -2.32 -1.24", "O -0.24 -4.59 -0.49", "Hf 1.59 1.23 -0.93", "Hf -2.07 -4.27 -1.44", "O 2.28 -4.70 -0.90", "Hf -4.70 -2.57 -0.95", "O -2.69 1.45 -1.30", "O 0.45 3.06 -0.50"]}}, "orbital_levels_from_the_vacuum_eV": {"about": "A thin slab's edges differ from a thick crystal's, and may be those of either face. An empty level within 1.2 eV of the vacuum is left out.", "r²SCAN+rVV10": {"clean_slab_over_the_whole_zone": {"highest_filled": -6.84, "lowest_empty": -2.36}, "free_adsorbate": {"highest_filled": -5.9, "lowest_empty": -1.28}, "clean_slab_on_the_mesh": {"highest_filled": -6.86, "lowest_empty": -2.3}, "with_the_adsorbate_on_the_mesh": {"highest_filled": -6.6, "lowest_empty": -2.12, "shares_of_those_on_the_adsorbate": [0.72, 0.0]}}, "HSE06": {"clean_slab_over_the_whole_zone": {"highest_filled": -7.52, "lowest_empty": -1.91}, "free_adsorbate": {"highest_filled": -6.85}, "with_the_adsorbate_on_the_mesh": {"highest_filled": -7.33, "lowest_empty": -1.7, "shares_of_those_on_the_adsorbate": [0.69, 0.0]}}}, "runs_below": "They are those on the slab with its adsorbate, and any that ran out of memory. The references' had like inputs, and are left out with their warnings. The first steps were stopped after six on purpose, which the DFT code can call a failure.", "run_times": ["relaxations with a learned potential, and not DFT (118 atoms): 28 s on one shared H100.", "search for poses with the learned potential PET-MAD-S 1.6.0 and D3 (118 atoms): 1,709 s on 16 vCPUs (AMD EPYC).", "r²SCAN+rVV10 first steps from several poses in the DFT code, 3 runs (118 atoms): 492 to 771 s each on 8 vCPUs (AMD EPYC, Intel Xeon).", "r²SCAN+rVV10 relaxation, 2 runs (118 atoms): 137 to 371 s each on 8 vCPUs (Intel Xeon).", "run in the DFT code that needed more memory, 4 runs: 306 to 1,329 s each on 8 vCPUs (AMD EPYC, Intel Xeon).", "r²SCAN+rVV10 single point, 3 runs (118 atoms): 135 to 240 s each on 16 vCPUs (AMD EPYC).", "rev-vdW-DF2 and RPBE single points (118 atoms): 79 s on 8 vCPUs (AMD EPYC).", "HSE06 single point (118 atoms): 2,474 s on 8 vCPUs (Intel Xeon).", "ωB97M-V single point (118 atoms): 2,505 s on 16 vCPUs (AMD EPYC)."]}